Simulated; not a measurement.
{"formula": "TlMo6O17", "space_group": "P-3m1", "property": "magnetic ground state among collinear orders", "method": {"name": "r²SCAN+U (U = 2.7 eV on Mo)", "program": "dft", "known_error": "On oxides and halides with a U in our tests, it told rightly whether a magnet has a net moment or is an antiferromagnet in 158 of 184, missed measured ordered moments by 0.3 μB on average, and gave an order to 10 of 11 that really have none. Its competing phases and elements may have used any of our builds. Put on one zero, their energies agreed within 0.13 meV per atom in nine of ten, but about one magnetic run in fifty ended in another state."}, "notes": ["The moments are spins alone, and a site's is that within a sphere whose radius is about 0.4 of its atom's shortest bond. That holds only a third to three quarters of a 4d or 5d ion's spin.", "A label such as Mo1 counts that element's sites, in the structure's order.", "The values with spin–orbit coupling rest on a further run, with no atom moved and the spins started along c. All the others leave it out.", "A U can give moments to a compound with one d electron that really has none, as it does the metal SrVO₃, and VO₂, whose ions really pair."], "caution": "Some of these results are doubtful; see the notes after them.", "structure": {"cell": {"a": 5.559, "c": 14.046}, "sites": [["Tl", "1a", 0, 0, 0], ["Mo", "2c", 0, 0, 0.2861], ["Mo", "2d", "1/3", "2/3", 0.1409], ["Mo", "2d", "1/3", "2/3", 0.5687], ["O", "2d", "1/3", "2/3", 0.018], ["O", "3f", 0.5, 0, 0.5], ["O", "6i", 0.1588, 0.8412, 0.1817], ["O", "6i", 0.1631, 0.8369, 0.6551]], "relaxed_in": "r²SCAN+U (U = 2.7 eV on Mo)", "starting_structure": "a calculated one from the Materials Project"}, "values": {"magnetic_order": "antiferromagnetic", "kind_of_order_is_decided_in_this_method": true, "net_moment_μB_per_formula_unit": 0.0, "site_moments_μB": {"Mo1": [0.09, -0.09], "Mo3": [0.47, -0.47], "O2": [0.18, -0.18, 0.0], "O4": [0.04, -0.04, 0.0]}, "with_spin_orbit": {"sizes_of_spin_moments_μB": {"Mo": {"from": 0.0, "to": 0.46}, "O": {"from": 0.0, "to": 0.18}}}, "without_it_on_the_same_k_points": {"sizes_of_spin_moments_μB": {"Mo": {"from": 0.0, "to": 0.47}, "O": {"from": 0.0, "to": 0.18}}}, "list_of_orders": [{"order": "spins opposed in 1/3 of the Mo3–Mo3 pairs at 3.74 Å and 1/3 at 12.54 Å", "energy_meV_per_magnetic_atom": -64}, {"order": "the ground state's order (spins opposed in 2/3 of the Mo3–Mo3 pairs at 3.74 Å and 2/3 at 12.54 Å)", "energy_meV_per_magnetic_atom": -60}, {"order": "spins opposed in 2/3 of the Mo3–Mo3 pairs at 3.74 Å and 1/3 at 12.54 Å", "energy_meV_per_magnetic_atom": -60}, {"order": "parallel spins (0.3 μB on Mo)", "energy_meV_per_magnetic_atom": -5.0}, {"order": "parallel spins", "energy_meV_per_magnetic_atom": 0}, {"order": "spins opposed in all of the Mo3–Mo3 pairs at 3.74 Å and all at 12.54 Å (0.2 μB on Mo)", "energy_meV_per_magnetic_atom": 9.2}]}, "ground_state": {"method": "r²SCAN+U", "program": "dft", "energy_above_hull_meV_per_atom": 13}, "notes_on_the_results": {"notes": ["By their coarse meshes of k-points, the list's energies can be several meV off.", "In r²SCAN the crystal comes out with no moments instead.", "Spins are opposed in 2/3 of the Mo3–Mo3 pairs at 3.75 Å. The spins form alternating (110) layers, 2.8 Å apart. The pairs that O bridges at over 140° are Mo–O–Mo at 3.75 Å (180°), 2/3 opposed.", "This is the lowest state found from 13 collinear starts. The list's distances and energies, per magnetic atom, are from rougher runs with fewer k-points, on the structure relaxed from parallel spins. With the two compared states relaxed and with the full k-points, this state lies 67 meV per magnetic atom below the state that is the list's zero. The order that is lowest in the list has no final run to set against this one, so the pattern of the opposed spins is in doubt. The list leaves out further states, from 0.0 up. The atoms that count as magnetic here are 1/3 of the Mo.", "In its magnetic order, a distortion shifts atoms by up to 0.01 Å, which is averaged out in the structure that is given.", "The electrons with a U may settle in several states, and this is the lowest that a search found in this cell.", "The ground state's Fermi level lies about 0.9 eV above a gap of about 1.3 eV, with 6 electrons between them for every 48 atoms.", "The crystal comes out as a metal with its U, which suits insulators: a U favours moments, and an order of charges or orbitals that would open a gap can be missed."]}}